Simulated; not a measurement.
{"subject": "A step of wet etching: the Si–N bond of Si(OSi(OH)₃)(OH)₂–NHSiH₃, attacked in water by HF, with 3 further water molecules", "context": "The cluster is a free molecule that stands for one site of nitride with silica on it, with no lattice to hold it. The etchant is met in dilute HF. Clusters and etchants are crossed systematically, so this needn't be a workable etch, and one step's rate isn't a film's etch rate.", "cluster_smiles": "O[Si](O)(O)O[Si:1](O)(O)[NH:2][SiH3]", "etchant_smiles": "[FH:3]", "numbered_atoms": "1 is the centre, 2 leaves it, and 3 or an atom like it attacks. Protons on N, O, S and halogens are free to move, so the names are of the starting forms.", "total_charge": 0, "method": {"search": "A learned potential (OrbMol-v2), with a correction for the solvent that we fitted to DFT, searched at random for the complexes, intermediates and saddles, with protons passing directly or by way of the other molecules. It kept only paths on which the named etchant breaks the named bond, though a water may bind the centre too, and which leave the cluster's other bonds whole. So an attack by another of the molecules, on another bond or on a capping group may be faster. Most of that search ran on a quicker network that we taught to copy the potential, which then refined the lowest. All structures are closed shells, so no path by way of radicals, or of the solid's own electrons and holes, was searched.", "structures_and_vibrations": "B3LYP-D4 in PySCF, in a C-PCM continuum of water with SMD's radii (but at least 2 Å for metals), then converged the lowest candidates, followed each saddle downhill to both its ends by relaxations in short steps, and gave the vibrations, by differences of its forces. Its basis is def2-SVP on H to F, and def2-TZVP on heavier atoms without the main groups' f functions, with diffuse functions on N, chalcogens and halogens. Every structure, vibration and energy here is from DFT or beyond. ", "energies": "Final energies are single points by PySCF, in the def2-TZVPD basis with density fitting, in SMD's continuum of water at 25 °C, with SMD18's radii for Br and I and at least 2 Å for each metal. Elements past Kr have def2's scalar-relativistic core potentials, and there is no other relativity, no spin–orbit coupling and no counterpoise correction. The second continuum is C-PCM, with 1.2 times the van der Waals radii (1.32 Å for H, and at least 2.4 Å for metals) and no surface tensions. The values in a vacuum are on the same structures. There most ions with two or more negative charges don't bind their last electrons, which only the basis holds in. CCSD(T) is a composite estimate of its basis limit in a vacuum, with ωB97M-V's solvation energy added: Hartree–Fock in quadruple zeta, MP2's correlation extrapolated from triple and quadruple zeta (both by PySCF), and Psi4's DLPNO-CCSD(T) less its local MP2 in triple zeta, with its normal cut-offs, but for a tight one on pairs and looser ones on triples. The bases are jun-cc-pV(n+d)Z for H, B to F and Al to Cl, cc-pwCVnZ for the d block, and aug-cc-pwCVnZ less its highest diffuse shell for the heavier p block, with core potentials from Cu on. The d block's outer cores and the heavier p block's d shells are correlated, and other cores are frozen. On 14 small reactions of ours, the local approximation was 0.014 eV (0.6% of their mean size) from canonical CCSD(T) on average, and at most 0.04 eV (3%), and bound every complex a little too weakly.", "charges_and_bond_orders": "Charges, Wiberg's bond orders (both in intrinsic atomic orbitals) and frontier levels are ωB97M-V's in SMD. Atoms are numbered by their lines in that point's own structure, and angles are in degrees.", "free_energies": "A free energy adds to each method's energy the zero-point and thermal terms of a rigid rotor and harmonic oscillator, with Grimme's free-rotor entropy for soft modes, at 1 mol/L. Each state is the lowest arrangement that was found for it, with no symmetry number or entropy of conformers, so values are for one bond. Changes of conformer and of hydrogen bonds, the moves of protons away from an intermediate's centre or within the reactants' and products' complexes, and a metal's uptake of water are all taken to be fast.", "barriers_and_rates": "The barrier is the largest rise in free energy along the path, from the separate reactants, their complex, or any intermediate that is reached before that rise's top. B3LYP-D4, with estimated thermal terms, judges which minima off the path are so reached. But where such a minimum seemed deep enough to raise the barrier, and its way in lay within about 30 kJ/mol of that top, ωB97M-V at 25 °C settles it for all methods. Every method's barrier is along the path that is lowest by ωB97M-V, which needn't be its own lowest. Rates are Eyring's, with no tunnelling or recrossing. The continuum is that of pure water at 25 °C at every temperature, which is a rough stand-in for a hot or concentrated bath, and its own entropy is counted in the energy. Bringing molecules together costs a gas's entropy here, so a barrier from the separate reactants probably grows too fast with temperature, by roughly 15 kJ/mol in 100 K, and these rates give no reliable activation energy."}, "known_errors": "These calculations missed their check against measurements, in every method. On 31 measured rates of molecules in water, ωB97M-V's barriers are 13 kJ/mol (17%) off on average, which is over a hundredfold in rate. It orders 49 of 53 clearly different pairs of molecules' rates rightly, but its differences are about as far off as the measured ones are large. Against 19 etch rates of Si, Ge and their compounds, each taken as one site's barrier, it's 27 kJ/mol (30%) off, and orders only 16 of 21 clear pairs rightly, so it doesn't predict selectivities. Its 22 activation energies are 30 kJ/mol (51%) too low on average. No molecule tested an oxidation, fluoride's attack on Si, or any bond of Si or Ge but Si–O, and nothing tested HfO₂, ZrO₂, a low-k film or any III–V compound but AlN. For Si–N bonds, ωB97M-V's barriers are 38 kJ/mol (40%) too low on average against six etch rates of silicon nitride, and they wrongly make it faster than silica in dilute HF. In our own tests, three new searches in place of the one, with an earlier and less thorough way of following them up, moved 102 barriers by 4 kJ/mol (6%) on average, 13 of them by over 10, and by at most 26. Converging and vibrating the structures again in a triple-zeta basis on every atom moved 21 smaller cases' barriers by 1.2 kJ/mol (1.4%) on average, and by at most 4. The forces leave out the grid's response. Adding it, on a finer grid, moved 34 structures' free energies by 0.3 kJ/mol on average (0.4% of a typical barrier), and by at most 3.", "separate_reactants": {"about": "The zero of every level is the cluster alone at 1 mol/L, and the etchant together with its waters at 1 mol/L, each in the continuum.", "cluster": {"centre": "Si6", "centre's_charge": 1.92, "centre's_neighbours": [{"atoms": "Si6–N9", "group": "NH(Si), which leaves", "length_ang": 1.702, "bond_order": 0.79, "charge": -1.21, "hydrogen_bonds_accepted": 0}, {"atoms": "Si6–O5", "group": "O(Si)", "length_ang": 1.635, "bond_order": 0.68, "charge": -1.02, "hydrogen_bonds_accepted": 0, "angle_from_the_leaving_atom": 104}, {"atoms": "Si6–O7", "group": "OH", "length_ang": 1.637, "bond_order": 0.76, "charge": -0.91, "hydrogen_bonds_accepted": 0, "angle_from_the_leaving_atom": 115}, {"atoms": "Si6–O8", "group": "OH", "length_ang": 1.64, "bond_order": 0.75, "charge": -0.91, "hydrogen_bonds_accepted": 0, "angle_from_the_leaving_atom": 115}], "highest_filled_eV": -9.941, "lowest_empty_eV": 0.56, "imaginary_modes_counted_as_real_per_cm": ["16i"]}, "etchant_with_its_waters": {"molecules": "HF + 3 H₂O", "highest_filled_eV": -11.694}}, "mechanism": "associative: the centre takes a new group, and the bond breaks afterwards", "lowest_path_found": [{"point": "the reactants' complex", "molecules": "Si₃H₉NO₆ + HF + 3 H₂O", "free_energy_at_25_C_kJ_per_mol": {"ωB97M-V": 17.0, "PBE0-D3(BJ)": 10.8, "r²SCAN-D4": 9.1, "LC-ωPBE-D3(BJ)": 19.9, "ωB97M-V in C-PCM": 12.4}, "energy_without_thermal_terms_by_ωB97M-V_kJ_per_mol": -52.1, "centre": "Si6", "centre's_charge": 1.9, "centre's_neighbours": [{"atoms": "Si6–N9", "group": "NH(Si), which leaves", "length_ang": 1.7, "bond_order": 0.8, "charge": -1.2, "hydrogen_bonds_accepted": 0}, {"atoms": "Si6–O5", "group": "O(Si)", "length_ang": 1.635, "bond_order": 0.69, "charge": -1.02, "hydrogen_bonds_accepted": 0, "angle_from_the_leaving_atom": 105}, {"atoms": "Si6–O7", "group": "OH", "length_ang": 1.634, "bond_order": 0.77, "charge": -0.93, "hydrogen_bonds_accepted": 0, "angle_from_the_leaving_atom": 111}, {"atoms": "Si6–O8", "group": "OH", "length_ang": 1.647, "bond_order": 0.73, "charge": -0.9, "hydrogen_bonds_accepted": 1, "angle_from_the_leaving_atom": 114}]}, {"point": "saddle 1", "what": "Between the two ends of its descents, Si6–F11 forms.", "unstable_mode_per_cm": "165i", "that_mode_mostly_changes": ["Si6–F11"], "free_energy_at_25_C_kJ_per_mol": {"ωB97M-V": 36.2, "PBE0-D3(BJ)": 38.2, "r²SCAN-D4": 29.0, "LC-ωPBE-D3(BJ)": 39.3, "ωB97M-V in C-PCM": 36.8}, "energy_without_thermal_terms_by_ωB97M-V_kJ_per_mol": -41.0, "centre": "Si6", "centre's_charge": 1.9, "centre's_neighbours": [{"atoms": "Si6–N9", "group": "NH₂(Si), which leaves", "length_ang": 1.871, "bond_order": 0.51, "charge": -0.94, "hydrogen_bonds_accepted": 0}, {"atoms": "Si6–O5", "group": "O(Si)", "length_ang": 1.619, "bond_order": 0.72, "charge": -1.02, "hydrogen_bonds_accepted": 0, "angle_from_the_leaving_atom": 96}, {"atoms": "Si6–O7", "group": "OH", "length_ang": 1.62, "bond_order": 0.8, "charge": -0.91, "hydrogen_bonds_accepted": 0, "angle_from_the_leaving_atom": 96}, {"atoms": "Si6–O8", "group": "OH", "length_ang": 1.616, "bond_order": 0.82, "charge": -0.91, "hydrogen_bonds_accepted": 0, "angle_from_the_leaving_atom": 97}, {"atoms": "Si6–F11", "group": "F", "length_ang": 2.395, "bond_order": 0.17, "charge": -0.64, "hydrogen_bonds_accepted": 3, "angle_from_the_leaving_atom": 179}], "other_imaginary_modes_counted_as_real_per_cm": ["16i"]}, {"point": "intermediate 1", "what": "an adduct", "molecules": "Si₃H₁₀NO₆F + 3 H₂O", "free_energy_at_25_C_kJ_per_mol": {"ωB97M-V": -18.2, "PBE0-D3(BJ)": -12.5, "r²SCAN-D4": -19.7, "LC-ωPBE-D3(BJ)": -12.5, "ωB97M-V in C-PCM": -19.3}, "energy_without_thermal_terms_by_ωB97M-V_kJ_per_mol": -100.8, "centre": "Si6", "centre's_charge": 1.9, "centre's_neighbours": [{"atoms": "Si6–N9", "group": "NH₂(Si), which leaves", "length_ang": 1.967, "bond_order": 0.42, "charge": -0.94, "hydrogen_bonds_accepted": 0}, {"atoms": "Si6–O5", "group": "O(Si)", "length_ang": 1.648, "bond_order": 0.67, "charge": -1.02, "hydrogen_bonds_accepted": 0, "angle_from_the_leaving_atom": 89}, {"atoms": "Si6–O7", "group": "OH", "length_ang": 1.672, "bond_order": 0.7, "charge": -0.89, "hydrogen_bonds_accepted": 1, "angle_from_the_leaving_atom": 87}, {"atoms": "Si6–O8", "group": "OH", "length_ang": 1.66, "bond_order": 0.73, "charge": -0.9, "hydrogen_bonds_accepted": 0, "angle_from_the_leaving_atom": 87}, {"atoms": "Si6–F11", "group": "F", "length_ang": 1.729, "bond_order": 0.49, "charge": -0.61, "hydrogen_bonds_accepted": 1, "angle_from_the_leaving_atom": 177}]}, {"point": "saddle 2", "what": "Between the two ends of its descents, Si6–N9 breaks.", "unstable_mode_per_cm": "167i", "that_mode_mostly_changes": ["Si6–N9"], "free_energy_at_25_C_kJ_per_mol": {"ωB97M-V": -6.7, "PBE0-D3(BJ)": -1.2, "r²SCAN-D4": -8.9, "LC-ωPBE-D3(BJ)": 0.6, "ωB97M-V in C-PCM": -2.2}, "energy_without_thermal_terms_by_ωB97M-V_kJ_per_mol": -81.0, "centre": "Si6", "centre's_charge": 1.95, "centre's_neighbours": [{"atoms": "Si6–N9", "group": "NH₂(Si), which leaves", "length_ang": 2.449, "bond_order": 0.19, "charge": -0.97, "hydrogen_bonds_accepted": 0}, {"atoms": "Si6–O5", "group": "O(Si)", "length_ang": 1.633, "bond_order": 0.69, "charge": -1.02, "hydrogen_bonds_accepted": 0, "angle_from_the_leaving_atom": 83}, {"atoms": "Si6–O7", "group": "OH", "length_ang": 1.623, "bond_order": 0.8, "charge": -0.93, "hydrogen_bonds_accepted": 0, "angle_from_the_leaving_atom": 85}, {"atoms": "Si6–O8", "group": "OH", "length_ang": 1.648, "bond_order": 0.73, "charge": -0.9, "hydrogen_bonds_accepted": 0, "angle_from_the_leaving_atom": 78}, {"atoms": "Si6–F11", "group": "F", "length_ang": 1.653, "bond_order": 0.56, "charge": -0.62, "hydrogen_bonds_accepted": 0, "angle_from_the_leaving_atom": 176}]}, {"point": "the products' complex", "molecules": "Si₂H₅O₆F + SiH₅N + 3 H₂O", "free_energy_at_25_C_kJ_per_mol": {"ωB97M-V": -36.3, "PBE0-D3(BJ)": -41.0, "r²SCAN-D4": -47.5, "LC-ωPBE-D3(BJ)": -31.0, "ωB97M-V in C-PCM": -35.7}, "energy_without_thermal_terms_by_ωB97M-V_kJ_per_mol": -104.7, "centre": "Si6", "centre's_charge": 2.0, "centre's_neighbours": [{"atoms": "Si6–N9", "group": "NH₂(Si), which leaves", "length_ang": 3.669, "bond_order": 0, "charge": -0.98, "hydrogen_bonds_accepted": 1}, {"atoms": "Si6–O5", "group": "O(Si)", "length_ang": 1.618, "bond_order": 0.73, "charge": -1.03, "hydrogen_bonds_accepted": 0}, {"atoms": "Si6–O7", "group": "OH", "length_ang": 1.619, "bond_order": 0.78, "charge": -0.92, "hydrogen_bonds_accepted": 1}, {"atoms": "Si6–O8", "group": "OH", "length_ang": 1.619, "bond_order": 0.79, "charge": -0.93, "hydrogen_bonds_accepted": 0}, {"atoms": "Si6–F11", "group": "F", "length_ang": 1.608, "bond_order": 0.62, "charge": -0.59, "hydrogen_bonds_accepted": 0}], "imaginary_modes_counted_as_real_per_cm": ["26i"]}], "barrier": {"at_25_C_kJ_per_mol": {"ωB97M-V": 36.2, "PBE0-D3(BJ)": 38.2, "r²SCAN-D4": 29.0, "LC-ωPBE-D3(BJ)": 39.3, "ωB97M-V in C-PCM": 36.8}, "range_over_the_methods_kJ_per_mol": 10.3, "that_range_as_percent_of_ωB97M-V's_barrier": 28, "by_ωB97M-V_it_runs": "from the separate reactants to saddle 1", "its_parts_by_ωB97M-V_kJ_per_mol": {"energy_in_a_vacuum": -32.8, "the_continuum": -8.1, "zero_point_energy": 20.1, "thermal_enthalpy": -4.4, "minus_T_times_entropy": 61.5}, "the_same_rise_by_the_structures'_B3LYP-D4_kJ_per_mol": 33.2}, "rates": [{"celsius": 25, "barrier_by_ωB97M-V_kJ_per_mol": 36.2, "log10_of_the_rate_per_second_with_1_mol_per_L_of_etchant": {"ωB97M-V": 6.5, "PBE0-D3(BJ)": 6.1, "r²SCAN-D4": 7.7, "LC-ωPBE-D3(BJ)": 5.9, "ωB97M-V in C-PCM": 6.3}, "log10_of_the_dilute_rate_constant_from_the_separate_reactants_by_ωB97M-V_L_per_mol_s": 6.5}, {"celsius": 80, "barrier_by_ωB97M-V_kJ_per_mol": 47.7, "log10_of_the_rate_per_second_with_1_mol_per_L_of_etchant": {"ωB97M-V": 5.8, "PBE0-D3(BJ)": 5.5, "r²SCAN-D4": 6.9, "LC-ωPBE-D3(BJ)": 5.3, "ωB97M-V in C-PCM": 5.7}}], "net_reaction": {"about": "That bond's reaction with the neutral reagent, between separate molecules in the continuum with no explicit water, each at 1 mol/L but for water, which is pure. Against eight measured equilibria, ωB97M-V's net reactions are 28 kJ/mol (109%) too favourable for the four in which HF replaces a borate's OH, and 6 (47%) off on average for the rest. Against the NBS tables (Wagman et al., J. Phys. Chem. Ref. Data 11, Suppl. 2, 1982), ωB97M-V in SMD hydrates a lone HF 14 kJ/mol (43%) too weakly, and a water 4 kJ/mol (16%) too strongly, which by itself makes the side with HF too high.", "smiles": "F + O[Si](O)(O)O[Si](O)(O)N[SiH3] >> N[SiH3] + O[Si](O)(O)O[Si](O)(O)F", "free_energy_at_25_C_kJ_per_mol": {"ωB97M-V": -68.6, "PBE0-D3(BJ)": -64.0, "r²SCAN-D4": -74.2, "LC-ωPBE-D3(BJ)": -61.9, "CCSD(T)": -69.9, "ωB97M-V in C-PCM": -72.2}, "energy_without_thermal_terms_by_ωB97M-V_kJ_per_mol": -58.9}, "other_saddles_or_held_points": {"about": "These are the structures' own B3LYP-D4 energies, with no thermal terms, above the reactants' complex. None is on the paths above.", "list": [{"between": ["intermediate 1", "an adduct"], "is_a_saddle": true, "energy_kJ_per_mol": 36.2, "changing_bonds_ang": ["N–H 1.38", "O–H 1.16"]}, {"between": ["the reactants' complex", "an adduct"], "is_a_saddle": true, "energy_kJ_per_mol": 46.3, "changing_bonds_ang": ["Si–F 2.19"]}]}, "starts_in_the_search": 9905, "series": ["Si(OH)₂R–NHSiH₃, in which what changes is the group R on the centre", "Si(OSi(OH)₃)(OH)₂–NHSiH₃ with each etchant"], "structures_ang": {"the separate cluster": ["O -2.575 -1.842 -0.080", "Si -1.360 -1.075 -0.852", "O -0.640 -1.980 -2.007", "O -1.985 0.238 -1.595", "O -0.277 -0.688 0.290", "Si 0.190 0.273 1.528", "O 0.645 -0.624 2.820", "O -1.072 1.108 2.158", "N 1.421 1.245 0.867", "Si 2.025 1.239 -0.762", "H -3.312 -2.202 -0.596", "H -0.121 -2.755 -1.745", "H -1.404 0.783 -2.149", "H 1.427 -1.189 2.734", "H -1.462 1.815 1.622", "H 1.875 1.906 1.500", "H 2.972 2.371 -0.892", "H 2.731 -0.025 -1.098", "H 0.921 1.402 -1.743"], "the reactants' complex": ["O 2.071 -0.228 -1.414", "Si 1.000 -1.433 -1.061", "O -0.179 -1.586 -2.164", "O 1.732 -2.892 -1.053", "O 0.424 -1.044 0.402", "Si -0.269 -0.014 1.466", "O 0.842 0.973 2.145", "O -1.327 0.964 0.667", "N -0.990 -1.008 2.641", "Si -0.964 -2.743 2.727", "F -1.053 2.547 -2.775", "O -0.285 3.159 -0.597", "O -2.136 0.240 -1.826", "O 2.157 2.145 0.004", "H 2.537 -0.248 -2.264", "H -0.940 -0.951 -2.116", "H 2.550 -3.000 -0.546", "H 1.376 1.508 1.511", "H -1.768 0.620 -0.150", "H -1.520 -0.542 3.378", "H -1.711 -3.133 3.947", "H -1.607 -3.370 1.544", "H 0.421 -3.270 2.811", "H -0.683 2.839 -1.838", "H -0.733 2.482 -0.032", "H 0.675 2.942 -0.481", "H -3.046 0.054 -2.108", "H -1.864 1.064 -2.291", "H 2.267 1.344 -0.559", "H 3.021 2.582 0.032"], "saddle 1": ["O -0.339 -1.120 3.450", "Si 0.425 -0.934 2.016", "O 1.765 -0.107 2.407", "O 0.708 -2.378 1.310", "O -0.499 -0.061 0.980", "Si -1.026 0.304 -0.506", "O 0.032 0.982 -1.529", "O -2.342 -0.453 -1.062", "N -1.879 1.901 -0.031", "Si -1.002 2.937 1.204", "F 0.098 -1.726 -1.099", "O 3.305 0.700 0.375", "O -1.942 -2.884 -2.181", "O 2.259 -0.554 -1.840", "H -1.132 -1.675 3.479", "H 2.351 0.205 1.663", "H 0.515 -2.334 0.333", "H 0.866 0.514 -1.771", "H -2.285 -1.340 -1.503", "H -2.059 2.447 -0.885", "H -1.316 2.362 2.523", "H 0.431 2.881 0.872", "H -1.553 4.298 1.050", "H -2.819 1.681 0.329", "H 3.161 1.645 0.210", "H 2.993 0.249 -0.445", "H -1.028 -2.638 -1.889", "H -1.919 -2.863 -3.150", "H 2.669 -0.811 -2.679", "H 1.563 -1.229 -1.633"], "intermediate 1": ["O 0.802 -0.649 3.100", "Si -0.193 -0.654 1.813", "O -1.532 0.210 2.173", "O -0.569 -2.216 1.433", "O 0.523 -0.088 0.478", "Si 0.684 1.138 -0.611", "O -0.682 2.005 -1.034", "O 2.140 1.311 -1.391", "N 0.200 -0.116 -2.047", "Si 1.420 -1.365 -2.500", "F 1.111 2.300 0.595", "O -1.955 -1.886 -1.014", "O -2.970 0.556 -0.122", "O 2.049 1.752 3.129", "H 1.287 0.206 3.247", "H -2.152 0.374 1.414", "H -1.024 -2.757 2.096", "H -0.793 2.833 -0.544", "H -0.668 -0.605 -1.764", "H -0.054 0.429 -2.880", "H 2.319 -0.778 -3.512", "H 0.680 -2.510 -3.075", "H 2.146 -1.784 -1.288", "H -1.524 -2.238 -0.206", "H -2.355 -2.646 -1.461", "H 1.680 2.396 3.753", "H 2.769 1.910 -0.961", "H -2.309 1.138 -0.553", "H -2.791 -0.327 -0.514", "H 1.761 2.060 2.245"], "saddle 2": ["O 1.534 0.727 1.975", "Si 1.998 0.937 0.437", "O 3.360 1.837 0.384", "O 2.366 -0.550 -0.167", "O 0.855 1.651 -0.462", "Si -0.696 2.094 -0.713", "O -1.731 1.993 0.533", "O -1.234 1.964 -2.266", "N -1.051 -0.318 -0.937", "Si -0.418 -0.963 -2.450", "F -0.494 3.735 -0.676", "O 1.065 -2.838 0.766", "O -2.625 -0.171 1.834", "O -0.214 -1.249 2.525", "H 0.870 0.027 2.215", "H 3.287 2.803 0.381", "H 2.715 -0.618 -1.069", "H -1.798 -0.648 2.091", "H -1.252 2.800 -2.759", "H -0.669 -0.778 -0.106", "H -0.092 -2.407 -2.308", "H 0.820 -0.252 -2.834", "H -1.454 -0.804 -3.493", "H -2.066 -0.423 -0.874", "H 1.558 -2.098 0.347", "H 0.535 -3.227 0.053", "H -3.135 -0.808 1.312", "H -2.050 1.138 0.923", "H -0.150 -1.614 3.420", "H 0.169 -1.938 1.919"], "the products' complex": ["O -0.289 1.609 -1.299", "Si 1.329 1.532 -1.156", "O 1.903 2.137 -2.557", "O 1.897 2.401 0.102", "O 1.819 -0.024 -0.990", "Si 1.774 -1.404 -0.147", "O 0.261 -1.964 -0.020", "O 2.484 -1.285 1.303", "N -1.432 -1.187 -1.918", "Si -3.114 -1.401 -1.483", "F 2.666 -2.467 -0.959", "O -1.596 1.585 1.007", "O 1.713 1.043 2.484", "O -1.186 -0.882 2.104", "H -0.813 1.614 -0.445", "H 2.854 2.083 -2.734", "H 1.854 1.992 1.000", "H -0.408 -1.724 -0.766", "H 2.252 -0.489 1.845", "H -1.125 -0.207 -1.961", "H -4.065 -0.839 -2.478", "H -3.365 -2.856 -1.355", "H -3.328 -0.725 -0.184", "H -1.431 0.717 1.458", "H -1.152 -1.643 -2.790", "H -1.221 2.255 1.598", "H 0.792 0.996 2.791", "H 2.220 1.384 3.238", "H -0.632 -0.907 2.899", "H -0.660 -1.343 1.412"]}, "run_times": ["search by a learned potential (OrbMol-v2) plus a model of solvation (30 atoms): 952 s on 32 vCPUs (AMD EPYC).", "convergence of saddles, with the descents to their ends, by B3LYP-D4 in C-PCM water, in PySCF, 4 runs (30 atoms): 820 to 972 s each on 16 vCPUs (AMD EPYC, Intel Xeon).", "relaxation of the lowest candidates by B3LYP-D4 in C-PCM water, in PySCF, 4 runs (30 atoms): 144 to 983 s each on 16 vCPUs (AMD EPYC, Intel Xeon).", "vibrations by B3LYP-D4 in C-PCM water, in PySCF, 6 runs (30 atoms): 684 to 1,311 s each on 32 vCPUs (AMD EPYC).", "def2-TZVPD single points in PySCF, in four functionals in SMD water, and in ωB97M-V also in C-PCM and a vacuum, 8 runs (30 atoms): 615 to 968 s each on 8 vCPUs (AMD EPYC, Intel Xeon).", "search by a learned potential (OrbMol-v2) plus a model of solvation, 4 runs (11 to 19 atoms): 110 to 240 s each on 16 vCPUs (AMD EPYC, Intel Xeon).", "relaxation of the lowest candidates by B3LYP-D4 in C-PCM water, in PySCF, 2 runs (14 to 19 atoms): 283 to 333 s each on 8 vCPUs (AMD EPYC).", "vibrations by B3LYP-D4 in C-PCM water, in PySCF, 2 runs (14 to 19 atoms): 184 to 496 s each on 16 vCPUs (AMD EPYC).", "relaxation of the lowest candidates by B3LYP-D4 in C-PCM water, in PySCF, 7 runs (2 to 11 atoms): 12 to 117 s each on 4 vCPUs (AMD EPYC, Intel Xeon).", "vibrations by B3LYP-D4 in C-PCM water, in PySCF, 4 runs (2 to 11 atoms): 7 to 113 s each on 4 vCPUs (AMD EPYC, Intel Xeon).", "def2-TZVPD single points in PySCF, in four functionals in SMD water, and in ωB97M-V also in C-PCM and a vacuum, 6 runs (2 to 19 atoms): 11 to 468 s each on 4 vCPUs (AMD EPYC, Intel Xeon).", "search by a learned potential (OrbMol-v2) plus a model of solvation, 2 runs (2 to 7 atoms): 11 to 22 s each on 4 vCPUs (AMD EPYC)."]}